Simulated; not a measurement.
{"material": "Cu(111) on GeO₂(101) (rutile structure)", "family": "metal films on oxides and halides", "design": {"metal": "Cu(111)", "substrate": "r-GeO2(101)"}, "interface": "Cu(111) on GeO₂(101) (rutile structure)", "metal_structure": "fcc", "model": "A clean film on a clean face, at 0 K. It is strained to a common cell with at least six of its atoms to a layer, and never to a smaller one or a multiple of that, even where the two lattices match, so it usually meets the face at many different sites. The work of adhesion is the work to part them, or twice the metal's surface energy if that is less. The contact angle follows from it by the Young–Dupré equation.", "method": "r²SCAN+rVV10 with PAW at 450 eV, in the DFT code. The learned potential PET-MAD searched for the face's reconstruction and the film's placing, and DFT relaxed the lowest that it found, with the ceramic's lower half held and the film's outer layers rigid. There is no dipole correction. Each material's crystal and surface energy, and an insulator's band edges, were calculated once beforehand, and aren't among this design's timed runs.", "check_against_measurements": {"summary": "The work of adhesion was compared with published wetting, mostly read at second hand (Harding 1970, Ogino 1973, Li 1992, Gladkikh 2015, and others). Nearly all is of liquid drops, whose works were divided by 0.78, the median ratio of the liquids' measured tensions to the calculated surface energies. On 46 pairs, changes were 0.73 J/m² off, against 0.84 for predicting none, but changes of substrate alone were no better than predicting none, and Fe, Co and Ni on silica came out about 1 J/m² too low. So the least change is supported only for a change of metal. A single contact angle, fitted to all pairs, does better, at 0.60. Pairs that reacted in the laboratory were left out, though some are allowed here, such as Ti on MgO. The angle was not scored, and the height and the barrier are unchecked. Three pairs that were found later, on Y₂O₃ and BaTiO₃, were missed by 0.4 to 0.6 J/m², and leave those figures nearly as they are. Only 16 of the listed crystals were compared, so the rest are unchecked, as are films of Sb, Bi and compounds.", "properties": {"work of adhesion": {"bar": "missed, with an error in a change of 0.73 J/m² where at most 0.45 was allowed, and 73% of signs right where 80% were needed", "least_change_taken_as_resolved": "0.8 J/m²"}}, "failed": {"a work of adhesion's change between two substrates": "an error in a change of 0.68 J/m², against a bar of 0.45 and 0.60 for predicting no change"}}, "warnings": ["A barrier below about 1 eV may be no barrier at all, since r²SCAN's Fermi level stops near its own conduction edge, which lies up to 0.8 eV below HSE06's."], "caution": "Some of these results are doubtful; see the notes after them.", "work_of_adhesion_J_per_m2": 1.5, "work_to_part_J_per_m2": 1.5, "work_to_part_before_sides_relax_J_per_m2": 3.63, "work_to_part_by_PET_MAD_J_per_m2": 1.12, "given_back_as_sides_relax_J_per_m2": {"film": 0.06, "ceramic": 2.07}, "contact_angle_degrees": 101, "metal_surface_energy_J_per_m2": 1.85, "ceramic_surface_energy_mean_of_both_faces_J_per_m2": 2.03, "first_layer_above_highest_ceramic_atom_angstrom": 1.24, "first_layer_to_nearest_ceramic_atom": {"Cu–O": {"least_angstrom": 1.92, "mean_angstrom": 2.22, "film_atoms": 17, "film_atoms_near_the_least": 13, "near_means_within_angstrom": 0.35}, "Cu–Ge": {"least_angstrom": 2.54, "mean_angstrom": 3.1, "film_atoms": 17, "film_atoms_near_the_least": 3, "near_means_within_angstrom": 0.35}}, "in_the_top_angstrom_of_a_cell_of_the_bare_face": "2 O and 2 Ge", "area_angstrom2": 92.4, "film_principal_strains": [0.0377, -0.0465], "angle_as_laid_between_film_shortest_in_plane_bond_and_face_shortest_repeat_degrees": 14.9, "k_mesh": [3, 3, 1], "electron_barrier_with_HSE06_edges_eV": 0.55, "ceramic_HSE06_gap_on_its_mesh_eV": 3.82, "barrier_range_over_the_middle_atoms_eV": 0.6, "barrier_definition": "The bulk's HSE06 conduction edge, lined up on the electrostatic potential at the slab's middle atoms, less the slab's r²SCAN+rVV10 Fermi level. The range is the span of those atoms' line-ups. That span is between single sites of a thin, relaxed slab, and isn't the mean's error. In 173 test designs the innermost atoms alone moved the mean by at most about 0.25 eV.", "bulk_HSE06_and_r2SCAN_edges_seconds_on_16_CPUs": 10, "structure_relaxed_by_PET_MAD": {"cell_angstrom": [[0.0, -8.795, 0.0], [10.501, -4.398, 0.0], [0.0, 0.0, 28.007]], "elements": ["O", "O", "O", "O", "O", "O", "O", "O", "Ge", "Ge", "Ge", "Ge", "Ge", "Ge", "Ge", "Ge", "O", "O", "O", "O", "O", "O", "O", "O", "O", "O", "O", "O", "O", "O", "O", "O", "Ge", "Ge", "Ge", "Ge", "Ge", "Ge", "Ge", "Ge", "O", "O", "O", "O", "O", "O", "O", "O", "O", "O", "O", "O", "O", "O", "O", "O", "Ge", "Ge", "Ge", "Ge", "Ge", "Ge", "Ge", "Ge", "O", "O", "O", "O", "O", "O", "O", "O", "O", "O", "O", "O", "O", "O", "O", "O", "Ge", "Ge", "Ge", "Ge", "Ge", "Ge", "Ge", "Ge", "O", "O", "O", "O", "O", "O", "O", "O", "Cu", "Cu", "Cu", "Cu", "Cu", "Cu", "Cu", "Cu", "Cu", "Cu", "Cu", "Cu", "Cu", "Cu", "Cu", "Cu", "Cu", "Cu", "Cu", "Cu", "Cu", "Cu", "Cu", "Cu", "Cu", "Cu", "Cu", "Cu", "Cu", "Cu", "Cu", "Cu", "Cu", "Cu", "Cu", "Cu", "Cu", "Cu", "Cu", "Cu", "Cu", "Cu", "Cu", "Cu", "Cu", "Cu", "Cu", "Cu", "Cu", "Cu", "Cu", "Cu", "Cu", "Cu", "Cu", "Cu", "Cu", "Cu", "Cu", "Cu", "Cu", "Cu", "Cu", "Cu", "Cu", "Cu", "Cu", "Cu"], "positions_angstrom": [[0.768, -5.85, 5.5], [0.768, -1.453, 5.5], [6.019, -5.85, 5.5], [6.019, -10.248, 5.5], [3.394, -5.141, 5.5], [3.394, -9.539, 5.5], [8.645, -5.141, 5.5], [8.645, -9.539, 5.5], [4.541, -6.256, 6.359], [4.541, -10.654, 6.359], [9.792, -6.256, 6.359], [9.792, -10.654, 6.359], [1.916, -9.133, 6.359], [1.916, -4.736, 6.359], [7.167, -9.133, 6.359], [7.167, -4.736, 6.359], [3.267, -7.385, 7.022], [3.267, -2.987, 7.022], [8.518, -7.385, 7.022], [8.518, -11.782, 7.022], [0.641, -8.004, 7.022], [0.641, -3.606, 7.022], [5.892, -8.004, 7.022], [5.892, -3.606, 7.022], [4.662, -5.695, 8.082], [4.662, -10.092, 8.082], [9.912, -5.695, 8.082], [9.912, -10.092, 8.082], [2.037, -5.298, 8.081], [2.037, -0.901, 8.081], [7.287, -5.298, 8.081], [7.287, -9.696, 8.081], [3.179, -6.653, 8.756], [3.179, -2.256, 8.756], [8.429, -6.653, 8.756], [8.429, -11.051, 8.756], [0.553, -8.738, 8.756], [0.553, -4.34, 8.756], [5.804, -8.738, 8.756], [5.804, -4.34, 8.756], [1.675, -7.451, 9.501], [1.675, -3.053, 9.501], [6.925, -7.451, 9.501], [6.925, -3.053, 9.501], [4.3, -7.941, 9.501], [4.3, -3.543, 9.501], [9.551, -7.941, 9.501], [9.551, -12.338, 9.501], [3.121, -5.769, 10.42], [3.09, -1.344, 10.461], [8.362, -5.748, 10.457], [8.368, -10.148, 10.445], [0.499, -5.23, 10.429], [0.466, -0.846, 10.464], [5.744, -5.228, 10.434], [5.724, -9.652, 10.466], [1.634, -6.599, 11.152], [1.577, -2.17, 11.178], [6.85, -6.554, 11.152], [6.881, -10.983, 11.176], [4.197, -8.809, 11.18], [4.226, -4.433, 11.128], [9.515, -8.799, 11.175], [9.451, -4.411, 11.173], [2.761, -7.913, 12.027], [2.742, -3.525, 11.857], [7.991, -7.894, 11.9], [8.007, -3.536, 11.968], [0.12, -7.473, 11.86], [0.134, -3.044, 12.007], [5.352, -7.454, 11.864], [5.398, -3.118, 11.957], [4.134, -5.322, 12.773], [4.195, -9.604, 12.894], [9.424, -5.207, 12.941], [9.411, -9.616, 12.824], [1.509, -5.678, 12.753], [1.566, -1.348, 12.913], [6.785, -5.745, 12.878], [6.816, -10.21, 12.884], [-0.004, -6.585, 13.441], [0.019, -2.097, 13.71], [5.336, -6.625, 13.508], [5.104, -2.2, 13.509], [2.545, -8.822, 13.766], [2.676, -4.409, 13.463], [7.738, -8.752, 13.475], [7.986, -4.313, 13.752], [4.417, -6.379, 15.004], [3.77, -3.187, 14.279], [8.77, -8.005, 14.713], [9.132, -11.561, 14.437], [1.194, -7.613, 14.386], [1.559, -4.241, 14.82], [6.233, -8.05, 14.286], [5.83, -2.167, 15.126], [3.332, -14.292, 16.465], [2.798, -11.946, 16.246], [2.163, -9.63, 16.251], [1.426, -16.146, 16.347], [0.863, -13.826, 16.436], [5.843, -14.798, 16.423], [5.228, -12.492, 16.396], [4.565, -10.13, 16.445], [3.877, -16.684, 16.255], [8.289, -15.394, 16.232], [7.658, -13.103, 16.249], [7.159, -10.657, 16.479], [6.385, -17.133, 16.321], [0.325, -11.408, 16.144], [10.144, -13.584, 16.346], [9.493, -20.058, 16.358], [8.941, -17.706, 16.43], [2.808, -15.678, 18.399], [2.248, -13.321, 18.411], [1.601, -11.013, 18.295], [0.983, -8.693, 18.388], [0.361, -15.16, 18.389], [5.283, -16.206, 18.388], [4.717, -13.845, 18.428], [4.059, -11.533, 18.408], [3.451, -9.193, 18.376], [7.762, -16.712, 18.379], [7.195, -14.391, 18.356], [6.57, -12.063, 18.422], [5.953, -18.499, 18.434], [10.28, -17.211, 18.402], [9.637, -14.922, 18.345], [9.008, -12.588, 18.373], [8.442, -19.033, 18.426], [2.34, -17.023, 20.452], [1.722, -14.695, 20.452], [1.105, -12.366, 20.452], [0.487, -10.038, 20.452], [-0.131, -7.71, 20.452], [4.811, -17.54, 20.452], [4.193, -15.212, 20.452], [3.575, -12.884, 20.452], [2.958, -10.556, 20.452], [7.282, -18.058, 20.452], [6.664, -15.729, 20.452], [6.046, -13.401, 20.452], [5.429, -11.073, 20.452], [9.752, -18.575, 20.452], [9.135, -16.247, 20.452], [8.517, -13.919, 20.452], [7.899, -11.59, 20.452], [3.164, -14.264, 22.507], [2.546, -11.935, 22.507], [1.928, -9.607, 22.507], [1.31, -16.074, 22.507], [0.693, -13.746, 22.507], [5.634, -14.781, 22.507], [5.017, -12.453, 22.507], [4.399, -10.125, 22.507], [3.781, -16.592, 22.507], [8.105, -15.298, 22.507], [7.488, -12.97, 22.507], [6.87, -10.642, 22.507], [6.252, -17.109, 22.507], [0.075, -11.418, 22.507], [9.958, -13.488, 22.507], [9.341, -19.954, 22.507], [8.723, -17.626, 22.507]]}, "structure_relaxed_by_DFT": {"cell_angstrom": [[0.0, -8.795, 0.0], [10.501, -4.398, 0.0], [0.0, 0.0, 28.007]], "elements": ["O", "O", "O", "O", "O", "O", "O", "O", "Ge", "Ge", "Ge", "Ge", "Ge", "Ge", "Ge", "Ge", "O", "O", "O", "O", "O", "O", "O", "O", "O", "O", "O", "O", "O", "O", "O", "O", "Ge", "Ge", "Ge", "Ge", "Ge", "Ge", "Ge", "Ge", "O", "O", "O", "O", "O", "O", "O", "O", "O", "O", "O", "O", "O", "O", "O", "O", "Ge", "Ge", "Ge", "Ge", "Ge", "Ge", "Ge", "Ge", "O", "O", "O", "O", "O", "O", "O", "O", "O", "O", "O", "O", "O", "O", "O", "O", "Ge", "Ge", "Ge", "Ge", "Ge", "Ge", "Ge", "Ge", "O", "O", "O", "O", "O", "O", "O", "O", "Cu", "Cu", "Cu", "Cu", "Cu", "Cu", "Cu", "Cu", "Cu", "Cu", "Cu", "Cu", "Cu", "Cu", "Cu", "Cu", "Cu", "Cu", "Cu", "Cu", "Cu", "Cu", "Cu", "Cu", "Cu", "Cu", "Cu", "Cu", "Cu", "Cu", "Cu", "Cu", "Cu", "Cu", "Cu", "Cu", "Cu", "Cu", "Cu", "Cu", "Cu", "Cu", "Cu", "Cu", "Cu", "Cu", "Cu", "Cu", "Cu", "Cu", "Cu", "Cu", "Cu", "Cu", "Cu", "Cu", "Cu", "Cu", "Cu", "Cu", "Cu", "Cu", "Cu", "Cu", "Cu", "Cu", "Cu", "Cu"], "positions_angstrom": [[0.768, -5.85, 5.5], [0.768, -1.453, 5.5], [6.019, -5.85, 5.5], [6.019, -10.248, 5.5], [3.394, -5.141, 5.5], [3.394, -9.539, 5.5], [8.645, -5.141, 5.5], [8.645, -9.539, 5.5], [4.541, -6.256, 6.359], [4.541, -10.654, 6.359], [9.792, -6.256, 6.359], [9.792, -10.654, 6.359], [1.916, -9.133, 6.359], [1.916, -4.736, 6.359], [7.167, -9.133, 6.359], [7.167, -4.736, 6.359], [3.267, -7.385, 7.022], [3.267, -2.987, 7.022], [8.518, -7.385, 7.022], [8.518, -11.782, 7.022], [0.641, -8.004, 7.022], [0.641, -3.606, 7.022], [5.892, -8.004, 7.022], [5.892, -3.606, 7.022], [4.662, -5.695, 8.082], [4.662, -10.092, 8.082], [9.912, -5.695, 8.082], [9.912, -10.092, 8.082], [2.037, -5.298, 8.081], [2.037, -0.901, 8.081], [7.287, -5.298, 8.081], [7.287, -9.696, 8.081], [3.179, -6.653, 8.756], [3.179, -2.256, 8.756], [8.429, -6.653, 8.756], [8.429, -11.051, 8.756], [0.553, -8.738, 8.756], [0.553, -4.34, 8.756], [5.804, -8.738, 8.756], [5.804, -4.34, 8.756], [1.675, -7.451, 9.501], [1.675, -3.053, 9.501], [6.925, -7.451, 9.501], [6.925, -3.053, 9.501], [4.3, -7.941, 9.501], [4.3, -3.543, 9.501], [9.551, -7.941, 9.501], [9.551, -12.338, 9.501], [3.12, -5.759, 10.402], [3.089, -1.341, 10.44], [8.363, -5.749, 10.444], [8.371, -10.141, 10.428], [0.498, -5.241, 10.412], [0.467, -0.847, 10.447], [5.744, -5.237, 10.416], [5.726, -9.661, 10.445], [1.646, -6.605, 11.161], [1.58, -2.166, 11.193], [6.857, -6.554, 11.167], [6.894, -10.985, 11.18], [4.201, -8.816, 11.19], [4.237, -4.435, 11.137], [9.526, -8.798, 11.184], [9.459, -4.417, 11.192], [2.758, -7.915, 12.006], [2.749, -3.519, 11.85], [7.985, -7.909, 11.883], [8.007, -3.531, 11.946], [0.126, -7.473, 11.86], [0.12, -3.049, 11.984], [5.345, -7.467, 11.849], [5.406, -3.122, 11.942], [4.13, -5.334, 12.756], [4.187, -9.626, 12.864], [9.415, -5.202, 12.938], [9.41, -9.623, 12.82], [1.508, -5.663, 12.735], [1.543, -1.353, 12.897], [6.774, -5.762, 12.86], [6.818, -10.207, 12.866], [0.005, -6.579, 13.444], [-0.008, -2.132, 13.729], [5.332, -6.643, 13.498], [5.11, -2.2, 13.501], [2.53, -8.831, 13.787], [2.683, -4.405, 13.459], [7.73, -8.748, 13.476], [7.994, -4.25, 13.772], [4.412, -6.386, 14.985], [3.797, -3.208, 14.268], [8.775, -7.943, 14.662], [9.125, -11.566, 14.402], [1.209, -7.572, 14.383], [1.547, -4.207, 14.784], [6.222, -8.07, 14.268], [5.813, -2.105, 15.116], [3.324, -14.291, 16.453], [2.768, -11.953, 16.25], [2.146, -9.63, 16.292], [1.426, -16.139, 16.35], [0.861, -13.817, 16.406], [5.841, -14.79, 16.423], [5.209, -12.485, 16.37], [4.552, -10.124, 16.454], [3.878, -16.669, 16.282], [8.285, -15.385, 16.28], [7.65, -13.09, 16.291], [7.163, -10.65, 16.46], [6.39, -17.13, 16.318], [0.306, -11.403, 16.238], [10.129, -13.575, 16.39], [9.488, -20.057, 16.348], [8.948, -17.686, 16.388], [2.809, -15.676, 18.393], [2.239, -13.324, 18.401], [1.601, -11.009, 18.331], [0.981, -8.686, 18.395], [0.364, -15.151, 18.373], [5.276, -16.201, 18.378], [4.71, -13.838, 18.418], [4.05, -11.534, 18.396], [3.453, -9.188, 18.387], [7.756, -16.713, 18.366], [7.182, -14.389, 18.37], [6.554, -12.056, 18.405], [5.948, -18.5, 18.423], [10.27, -17.205, 18.389], [9.628, -14.917, 18.37], [9.002, -12.576, 18.388], [8.435, -19.024, 18.409], [2.339, -17.024, 20.446], [1.721, -14.696, 20.446], [1.104, -12.368, 20.446], [0.486, -10.04, 20.446], [-0.132, -7.712, 20.446], [4.81, -17.542, 20.446], [4.192, -15.214, 20.446], [3.574, -12.885, 20.446], [2.957, -10.557, 20.446], [7.281, -18.059, 20.446], [6.663, -15.731, 20.446], [6.045, -13.403, 20.446], [5.428, -11.075, 20.446], [9.752, -18.576, 20.446], [9.134, -16.248, 20.446], [8.516, -13.92, 20.446], [7.898, -11.592, 20.446], [3.163, -14.265, 22.502], [2.545, -11.937, 22.502], [1.927, -9.609, 22.502], [1.31, -16.076, 22.502], [0.692, -13.748, 22.502], [5.634, -14.782, 22.502], [5.016, -12.454, 22.502], [4.398, -10.126, 22.502], [3.78, -16.593, 22.502], [8.104, -15.3, 22.502], [7.487, -12.972, 22.502], [6.869, -10.643, 22.502], [6.251, -17.11, 22.502], [0.074, -11.42, 22.502], [9.957, -13.489, 22.502], [9.34, -19.956, 22.502], [8.722, -17.628, 22.502]]}, "notes_on_the_results": {"warnings": ["The ceramic's top, from which the height is taken, is at its highest O, and 0.68 Å above the bare face's. Of the atoms in its outer 1 Å, 4 of 8 O have risen by 0.23 to 0.68 Å, 3 of 8 Ge have risen by 0.15 to 0.21 Å, 2 of 8 O have sunk by 0.17 Å and 2 of 8 Ge have sunk by 0.12 to 0.13 Å. The rest have kept their heights within 0.1 Å."]}, "run_times": ["search of a film's placings with PET-MAD (164 atoms): 279 s on 16 vCPUs (AMD EPYC).", "r²SCAN+rVV10 relaxation of a slab, 6 runs (68 to 164 atoms): 59 to 1,205 s each on 16 vCPUs (AMD EPYC, Intel Xeon).", "r²SCAN+rVV10 levels of a slab (164 atoms): 186 s on 16 vCPUs (AMD EPYC)."]}